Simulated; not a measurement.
{"formula": "TiF3", "space_group": "Cmmm", "property": "band gap", "method": {"name": "HSE06, without phonons or spin–orbit coupling", "program": "dft", "known_error": "In our tests on 44 magnetic insulators of 3d metals, HSE06 missed the measured gap, mostly an edge of absorption, by 0.7 eV on average, and was usually too wide."}, "notes": ["Whether the gap is direct is judged in the zone of the magnetic cell, which is 4 times as large as the crystal's primitive cell and folds its bands.", "HSE06 can hold up moments and open a false gap in a compound that is really a metal, as many with one d electron or a mixed valence are.", "The remaining notes are on the crystal's structure and ground state.", "r²SCAN+U can choose the wrong magnetic order, or give one to a crystal that really has none.", "A U can give moments to a compound with one d electron that really has none, as it does the metal SrVO₃, and VO₂, whose ions really pair.", "With a U, an order of the d orbitals can distort a crystal far more than it really does."], "caution": "The crystal's structure or ground state is in some doubt; see the notes after the results.", "structure": {"cell": {"a": 5.421, "b": 5.709, "c": 3.971}, "sites": [["Ti", "2a", 0, 0, 0], ["F", "2d", 0, 0, 0.5], ["F", "4e", 0.25, 0.25, 0]], "relaxed_in": "r²SCAN+U (U = 1.4 eV on Ti)", "starting_structure": "a calculated one from the Alexandria database"}, "values": {"band_gap_eV": 2.43, "gap_type": "direct", "least_direct_gap_eV": 2.43, "sizes_of_the_largest_moments_within_atomic_spheres_μB": {"Ti": 0.73}}, "ground_state": {"method": "r²SCAN+U", "program": "dft", "energy_above_hull_meV_per_atom": 19, "band_gap_eV": 1.22, "magnetic_order": "antiferromagnetic"}, "notes_on_the_results": {"notes": ["The remaining notes are on the crystal's structure and ground state.", "The crystal's relaxation began in space group R-3m with 4 atoms in the primitive cell, and didn't keep that symmetry.", "The crystal lies 19 meV per atom above another structure of this formula, one from the Materials Project in space group C2/c.", "The pattern of the opposed spins is in doubt, since the order that was lowest in rougher runs seems to lack a change of structure by which the ground state gained."]}, "run_times": {"this_property": ["HSE06 single point with band energies (16 atoms, 36 k-points, bands at 4 k-points, spin-polarised): 26 s on 16 vCPUs (AMD EPYC)."]}}